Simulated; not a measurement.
{"formula": "MgRh2Al", "space_group": "P4/mmm", "property": "relaxed structure and formation energy", "method": {"name": "r²SCAN", "program": "dft", "known_error": "On alloys and other crystals with few anions or none in our tests, it missed measured formation enthalpies by 0.05 eV per atom and volumes by 1.5% on average. Its competing phases and elements may have used one too. Put on one zero, their energies agreed within 0.13 meV per atom in nine of ten, but about one magnetic run in fifty ended in another state."}, "notes": ["A learned potential took the relaxation's first steps, and DFT finished it. No distortion of lower symmetry was looked for, except any that an order of spins or orbitals brings, so the crystal may be unstable against one.", "The hull is built from a list of measured and predicted phases of these elements, in the same method. Most of those were relaxed by a learned potential and then loosely by DFT, which in a few left the potential's cell as it was.", "In our tests the cohesive energies of 22 transition metals missed by 0.4 eV per atom on average, and a compound carries its elements' errors in proportion.", "The states at the Fermi level are averaged over about 0.1 eV.", "The formation energy is relative to hcp Mg, fcc Rh and fcc Al."], "caution": "Some of these results are doubtful; see the notes after them.", "values": {"formation_energy_eV_per_atom": -0.893, "energy_above_hull_meV_per_atom": 0, "cohesive_energy_eV_per_atom": 4.94, "band_gap_eV": 0.0, "states_at_fermi_level_per_eV_per_atom": 0.27, "unenhanced_sommerfeld_coefficient_mJ_per_K2_per_mol_of_atoms": 0.63, "density_g_per_cm3": 7.68, "volume_Å3_per_atom": 13.91, "magnetic_order": "none", "dimensions_of_bonding": 3, "is_polar": false, "nearest_neighbours_Å": {"Rh–Al": 2.57, "Mg–Rh": 2.68}, "neighbours": {"Mg": "8 Rh at 2.68 Å, 4 Mg at 3.01 Å and 2 Al at 3.06 Å", "Rh": "4 Al at 2.57 Å, 4 Mg at 2.68 Å and 5 Rh (1 at 2.87 and 4 at 3.01 Å)", "Al": "8 Rh at 2.57 Å, 4 Al at 3.01 Å and 2 Mg at 3.06 Å"}, "lowest_mixture_of_other_formulas": [{"formula": "Mg2Rh3Al", "space_group": "Cmmm", "share_of_atoms": 0.5, "formation_energy_eV_per_atom": -0.749, "structure_is_from": "Alexandria"}, {"formula": "MgRh3Al2", "space_group": "P-3m1", "share_of_atoms": 0.5, "formation_energy_eV_per_atom": -1.011, "structure_is_by_analogy": true}], "energy_above_that_mixture_meV_per_atom": -12}, "structure": {"cell": {"a": 3.013, "c": 6.126}, "sites": [["Mg", "1a", 0, 0, 0], ["Rh", "2h", 0.5, 0.5, 0.2657], ["Al", "1b", 0, 0, 0.5]], "relaxed_in": "r²SCAN", "before_relaxation": {"source": "a calculated one from the Open Quantum Materials Database", "space_group": "P4/mmm", "cell": {"a": 3.041, "c": 6.19}, "sites": [["Mg", "1a", 0, 0, 0], ["Rh", "2h", 0.5, 0.5, 0.2663], ["Al", "1b", 0, 0, 0.5]]}}, "notes_on_the_results": {"notes": ["Another structure of this formula, one from the Materials Project in space group Fm-3m, is level with the crystal, and has nearly the same volume.", "The relaxed crystal is itself among the listed phases, one from OQMD.", "No lower state came from starting with parallel spins."]}, "run_times": {"relaxation_and_ground_state": ["The learned potential PET-MAD, first guess at the structure, which DFT may not use (4 atoms): 9 s on 4 vCPUs (AMD EPYC).", "r²SCAN single point, 4 runs (4 atoms): from 5 s (192 k-points, spin-polarised) to 7 s (512 k-points, spin-polarised, light settings) on 4 vCPUs (AMD EPYC), summing to 24 s.", "r²SCAN relaxation (4 atoms, 648 k-points, 6 steps): 9 s on 4 vCPUs (AMD EPYC).", "r²SCAN relaxation (4 atoms, 3,872 k-points, 6 steps): 11 s on 16 vCPUs (AMD EPYC).", "r²SCAN single point with band energies (4 atoms, 810 k-points, bands at 337 k-points): 10 s on 4 vCPUs (AMD EPYC).", "Together these used 6.4 vCPU-minutes."]}}